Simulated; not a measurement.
{"formula": "NaMnF3", "space_group": "Pnma", "property": "the elastic constants, and the bulk, shear and Young's moduli, in HSE06+D3", "method": {"name": "small strains in HSE06, starting from the crystal as relaxed in HSE06+D3", "program": "dft", "run_in": "HSE06+D3", "as_run": ["The DFT code strained the relaxed crystal in HSE06+D3. Its stresses aren't corrected for its coarse k-mesh, since r²SCAN may not hold this insulator's state."], "in_general": "The crystal is relaxed in HSE06, with D3 dispersion if its ground state is in HSE06+D3 or has layers, chains or molecules, and strained slightly along each independent direction, in its magnetic order. Each cell's atoms are relaxed on a coarse k-mesh, and r²SCAN's change of stress on a fine one corrects for that, except in magnetic, correlated or nearly gapless insulators. The moduli are Hill's means at 0 K. The DFT code relaxes the crystal and each strained cell's atoms, and gives the stresses. Our own scripts combine them and fit the constants."}, "notes": ["The DFT code strained the relaxed crystal in HSE06+D3. Its stresses aren't corrected for its coarse k-mesh, since r²SCAN may not hold this insulator's state."], "values": {"bulk_modulus_in_HSE06+D3_in_GPa": 68, "shear_modulus_in_HSE06+D3_in_GPa": 29, "Young's_modulus_in_HSE06+D3_in_GPa": 77}, "structure": {"cell": {"a": 5.729, "b": 7.94, "c": 5.482}, "sites": [["Na", "4c", 0.0605, 0.25, 0.517], ["Mn", "4a", 0, 0, 0], ["F", "4c", 0.4451, 0.25, 0.3783], ["F", "8d", 0.195, 0.5639, 0.3098]], "relaxed_in": "HSE06+D3", "starting_structure": "a measured one from the Crystallography Open Database"}, "notes_on_the_results": {"notes": ["Elastic constants in GPa (atoms relaxed under strains of about 1%, x along a and y in the plane of a and b): C₁₁ = 128, C₁₂ = 44.4, C₁₃ = 55.8, C₂₂ = 110, C₂₃ = 40.6, C₃₃ = 97.8, C₄₄ = 23.0, C₅₅ = 33.7, C₆₆ = 28.3.", "A polycrystal, by Hill's mean: bulk modulus 67.9 GPa, shear modulus 29.5 GPa, Young's modulus 77.3 GPa, Poisson's ratio 0.31."]}, "run_times": {"this_calculation": ["HSE06+D3 relaxation in a fixed cell for the elastic constants, 7 runs (20 atoms, 18 k-points, spin-polarised): from 29 s to 2.2 min (both of those: 4 steps) on 16 vCPUs, summing to 7.5 min."]}}